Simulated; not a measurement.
{"material": "Two layers of SnSe₂, antiparallel", "series": ["Two layers of SnSe₂, antiparallel: the biaxial strain changes", "Two layers of SnSe₂, antiparallel: the vertical pressure changes", "One layer on SnSe₂, antiparallel, on a common lattice: the upper layer changes", "SnSe₂ on one layer, antiparallel, on a common lattice: the lower layer changes", "Bilayers of one compound, octahedral (T), in which one layer is the mirror image of the other: the compound changes"], "method": "Plane-wave PAW DFT in VASP, with static nuclei and a dipole correction, for a free-standing stack. It's relaxed in r²SCAN+rVV10 at 380 eV and 12×12 k-points, and again in each of rev-vdW-DF2, optB86b-vdW and LDA, on that method's own lattice. The lattice is the lone layer's. HSE06-D3(BJ) gives single points on the r²SCAN+rVV10 structures, at 350 eV and 9×9 k-points. Levels are generalised Kohn–Sham ones, on the mesh and the lines of symmetry, or for HSE06 on its mesh and at the main method's edges and valleys. Spin–orbit coupling is left out unless it's named, and starts with spin were tried in r²SCAN+rVV10. Each layer's type of structure is assumed, and it may never have been made in that form. The whole upper layer is shifted along the cell's long diagonal, and at each shift only its mean place in the plane is held. Each stacking keeps its symmetry, which in the hollows is threefold. Barriers and stresses are read from a Fourier series through those energies and slopes. Real bilayers switch by moving their walls, so the barrier gives no coercive field. The FFT grids are set by hand, so that compared runs share them, and VASP warns wherever one is under its accurate size.", "definitions": "In the eclipsed stacking the facing anions lie over each other, and the hollow ones are a third and two thirds of the cell's long diagonal from it. A stacking's letters are its planes' sites from the bottom, with capitals for the anions and a space between layers. Two layers are parallel if the sites run the same way from the first plane of each to its second. The binding energy is against the layers alone on the same lattice, per area of one interface, and a spacing is between the facing planes of atoms. The potential's step is the electrostatic potential in the vacuum above less that below, and so is positive where the dipole points up. An electron's vacuum level is that much higher below than above. The polarisation is the dipole per area, which is ε₀ times the step. The moved electrons are those that cross the middle of a gap as the layers are put together.", "known_errors": ["Against measurements, r²SCAN+rVV10's mean absolute error, as a share of their mean, is 16% for the steps of BN's and four dichalcogenides' parallel stacks of 2 to 6 layers (chiefly Wang et al., arXiv:2108.07659, and Cao et al., arXiv:2407.20303; 14 values, mostly too low; 18% in changes between like cases, with 13 of 16 the right way; mark met); 2.8% for a BN bilayer's steps up to 1.7 GPa (arXiv:2609.30491; 5 values, mostly too high; 13% in changes between like cases, with 10 of 10 the right way; mark met); 6% for the splittings at K between the layers of WSe₂ (2 values; 36% in changes between like cases, with 1 of 1 the right way; mark met); 7% for bilayers' shear modes (10 values, mostly too low; 29% in changes between like cases, with 4 of 4 the right way; mark met); 6% for their breathing modes (7 values, mostly too low; 48% in changes between like cases, with 5 of 5 the right way; mark met); 51% for a shear wall's width in WS₂ (Weston et al., arXiv:1911.12664, who don't define it; 1 value, too high; mark missed); 0.3% for hexagonal layers' lattice constants, against their bulk crystals' (11 values, mostly too high; 2.2% in changes between like cases, with 53 of 53 the right way; mark met); 1.6% for the distances between layers' middles, against their bulk crystals' (13 values, mostly too high; 3.4% in changes between like cases, with 67 of 67 the right way; mark met). The marks are our own, and were set beforehand.", "Barriers and binding energies weren't checked against measurements. In an early sample of these bilayers, the bridge's energy differs from the RPA's by 6% (40 cases, and 30% at worst) in r²SCAN+rVV10, and by 77% (40 cases, mostly above, and 124% at worst) in HSE06-D3(BJ). Neither the RPA nor HSE06-D3(BJ) has its own spacings, on which that energy depends steeply.", "The LDA has no long-range dispersion. Its binding energies in an early sample of bilayers differ from r²SCAN+rVV10's by 34% (144 cases, mostly below, and 50% at worst).", "In an early sample, Quantum ESPRESSO differs from VASP by 7% (47 cases, mostly below, and at worst −9.9 against +1.9 mV) in the step, and 11% (56 cases, mostly below, and 18% at worst) in the bridge's energy. Each such percentage is the sum of the differences' sizes over the sum of the values'. A later case can differ by more than the sample's worst.", "A Janus layer's own step differs between the codes through Quantum ESPRESSO's potentials, which were made for PBE. In one MoSSe layer its step is 11% under VASP's with PseudoDojo's and 5% over with SG15's, while harder potentials move VASP's by under 2%.", "Band edges and gaps weren't checked against measurements. These methods' gaps, HSE06's included, are usually under a free layer's quasiparticle gap."], "layers_from_the_bottom": [{"layer": "SnSe₂", "structure": "octahedral (T)", "r²SCAN+rVV10": {"own_lattice_constant_A": 3.816, "strain_percent": 0.0, "size_of_its_own_step_V": 0.0}}], "symmetry": "The two hollow stackings are each other's mirror images, with the same energy and opposite dipoles. So only the first is listed, and the bridge and the eclipsed stacking have no vertical dipole.", "lattice_constant_A": {"r²SCAN+rVV10": 3.816, "rev-vdW-DF2": 3.838, "optB86b-vdW": 3.831, "LDA": 3.771}, "binding_energy_in_the_lower_hollow_meV_per_A2": {"r²SCAN+rVV10": 16.21, "LDA": 13.88}, "stackings": {"first hollow": {"sites": "AbC AcB", "spacing_A": {"r²SCAN+rVV10": 3.107, "rev-vdW-DF2": 2.888, "optB86b-vdW": 2.904, "LDA": 2.707}, "potential's_step_mV": {"r²SCAN+rVV10": 16.7, "rev-vdW-DF2": 31.6, "optB86b-vdW": 30.0, "LDA": 38.9, "HSE06-D3(BJ)": 14.5}, "upward_force_left_on_the_upper_layer_eV_per_A_per_cell": {"HSE06-D3(BJ)": -0.109}, "electrons_moved_up_1e12_per_cm2": {"r²SCAN+rVV10": [-0.43]}, "rise_of_the_mean_potential_at_the_atoms_between_the_layers_mV": {"r²SCAN+rVV10": 18.9, "rev-vdW-DF2": 36.3, "rev-vdW-DF2 with spin–orbit coupling": 37.5, "optB86b-vdW": 34.7, "LDA": 45.7, "HSE06": 15.4}, "shear_mode_of_rigid_layers_per_cm": {"r²SCAN+rVV10": 16.1, "optB86b-vdW": 18.4, "LDA": 21.6}, "breathing_mode_of_rigid_layers_per_cm": {"r²SCAN+rVV10": 26.0, "rev-vdW-DF2": 27.2, "optB86b-vdW": 26.9, "LDA": 31.2}, "gap_eV": {"r²SCAN+rVV10": 0.957, "rev-vdW-DF2": 0.532, "rev-vdW-DF2 with spin–orbit coupling": 0.5, "optB86b-vdW": 0.55, "LDA": 0.495, "HSE06": 1.318}, "valence_and_conduction_edges_against_the_vacuum_above_eV": {"r²SCAN+rVV10": [-6.284, -5.327], "rev-vdW-DF2": [-6.072, -5.54], "rev-vdW-DF2 with spin–orbit coupling": [-6.019, -5.52], "optB86b-vdW": [-6.027, -5.477], "LDA": [-5.998, -5.503], "HSE06": [-6.482, -5.165]}, "their_places": {"r²SCAN+rVV10": ["0.29 of the way from Γ to M, with 59% and 41% on the layers from the bottom", "M, with 37% and 63% on the layers from the bottom"], "rev-vdW-DF2 with spin–orbit coupling": ["Γ, with 66% and 34% on the layers from the bottom", "M, with 33% and 67% on the layers from the bottom"], "HSE06": ["0.29 of the way from Γ to M, with 57% and 43% on the layers from the bottom", "M, with 39% and 61% on the layers from the bottom"]}}, "bridge": {"sites": "midway between the hollows", "energy_over_the_first_hollow_meV_per_cell": {"r²SCAN+rVV10": 19.6, "LDA": 31.92, "HSE06-D3(BJ)": 31.41}, "spacing_A": {"r²SCAN+rVV10": 3.248, "LDA": 2.893}, "upward_force_left_on_the_upper_layer_eV_per_A_per_cell": {"HSE06-D3(BJ)": -0.101}}, "eclipsed": {"sites": "AbC CbA", "energy_over_the_first_hollow_meV_per_cell": {"r²SCAN+rVV10": 87.31, "LDA": 114.89, "HSE06-D3(BJ)": 143.87}, "spacing_A": {"r²SCAN+rVV10": 3.906, "rev-vdW-DF2": 3.804, "optB86b-vdW": 3.798, "LDA": 3.745}, "upward_force_left_on_the_upper_layer_eV_per_A_per_cell": {"HSE06-D3(BJ)": -0.078}}}, "sliding_between_the_hollows": {"change_in_the_step_from_the_first_to_the_second_mV": {"r²SCAN+rVV10": -33.5, "rev-vdW-DF2": -63.1, "optB86b-vdW": -60.0, "LDA": -77.8, "HSE06-D3(BJ)": -28.9}, "half_the_change_in_polarisation_pC_per_m": {"r²SCAN+rVV10": 0.148, "rev-vdW-DF2": 0.279, "optB86b-vdW": 0.266, "LDA": 0.344, "HSE06-D3(BJ)": 0.128}, "methods_agree_on_that_change's_sign": "yes", "barrier_from_the_lower_hollow_meV_per_cell": {"r²SCAN+rVV10": 19.6, "LDA": 31.92}, "barrier_from_the_lower_hollow_meV_per_A2": {"r²SCAN+rVV10": 1.554, "LDA": 2.592}, "largest_shear_stress_out_of_the_lower_hollow_MPa": {"r²SCAN+rVV10": 356.0, "LDA": 601.0}}, "lone_wall_between_opposite_domains": {"model": "These are worked out from each method's sliding curve and the layer's stiffness, by the continuum Frenkel–Kontorova model of two flat sheets that share the strain, and not from a cell with a wall in it. A shear wall runs along the slip, and a tensile one across it. The width is the slip over its steepest gradient.", "layer's_C11_and_C12_N_per_m": {"r²SCAN+rVV10": [70.6, 17.3], "rev-vdW-DF2": [62.0, 14.7], "optB86b-vdW": [62.9, 15.0], "LDA": [67.7, 17.0]}, "shear_wall's_energy_eV_per_nm": {"r²SCAN+rVV10": 0.749, "optB86b-vdW": 0.804, "LDA": 0.925}, "shear_wall's_width_nm": {"r²SCAN+rVV10": 3.6, "optB86b-vdW": 3.03, "LDA": 2.69}, "tensile_wall's_energy_eV_per_nm": {"r²SCAN+rVV10": 1.218, "optB86b-vdW": 1.303, "LDA": 1.513}, "tensile_wall's_width_nm": {"r²SCAN+rVV10": 5.86, "optB86b-vdW": 4.92, "LDA": 4.39}}, "r²SCAN+rVV10_along_the_long_diagonal": {"shift_from_the_eclipsed_stacking_A": [0.0, 1.101, 2.203, 2.754, 3.304], "energy_meV_per_cell": [87.31, 57.2, 0.0, 11.22, 19.6], "spacing_A": [3.906, 3.579, 3.107, 3.185, 3.248], "potential's_step_mV": [0.0, 4.7, 16.7, 12.7, 0.0]}, "r²SCAN+rVV10_structure_in_the_first_hollow": {"cell_A": [[3.3045, -1.9078, 0.0], [3.3045, 1.9078, 0.0], [0.0, 0.0, 24.0]], "fractional_positions": {"Se": "0.0000 0.0000 0.3035; 0.6667 0.6667 0.4353; 0.0000 0.0000 0.5647; 0.3333 0.3333 0.6965", "Sn": "0.3333 0.3333 0.3693; 0.6667 0.6667 0.6307"}}, "run_times": ["r²SCAN+rVV10 relaxation in VASP, 7 runs (3 to 6 atoms): 65 to 536 s each on 8 vCPUs (AMD EPYC, Intel Xeon).", "r²SCAN+rVV10 relaxation in VASP, 4 runs (6 atoms): 298 to 450 s each on 16 vCPUs (AMD EPYC, Intel Xeon).", "r²SCAN+rVV10 single point and bands in VASP (6 atoms): 119 s on 16 vCPUs (AMD EPYC).", "r²SCAN+rVV10 single points in VASP (6 atoms): 582 s on 8 vCPUs (AMD EPYC).", "rev-vdW-DF2 relaxation in VASP, 9 runs (3 to 6 atoms): 23 to 410 s each on 8 vCPUs (AMD EPYC, Intel Xeon).", "rev-vdW-DF2 single point and bands in VASP (6 atoms): 122 s on 8 vCPUs (AMD EPYC).", "rev-vdW-DF2 single point and bands with spin–orbit coupling in VASP (6 atoms): 392 s on 16 vCPUs (AMD EPYC).", "rev-vdW-DF2 single points in VASP (6 atoms): 294 s on 8 vCPUs (AMD EPYC).", "optB86b-vdW relaxation in VASP, 9 runs (3 to 6 atoms): 31 to 311 s each on 8 vCPUs (AMD EPYC, Intel Xeon).", "optB86b-vdW single point and bands in VASP (6 atoms): 85 s on 8 vCPUs (AMD EPYC).", "optB86b-vdW single points in VASP (6 atoms): 163 s on 8 vCPUs (AMD EPYC).", "LDA relaxation in VASP, 9 runs (3 to 6 atoms): 14 to 330 s each on 8 vCPUs (AMD EPYC, Intel Xeon).", "LDA single point and bands in VASP (6 atoms): 72 s on 8 vCPUs (Intel Xeon).", "LDA single points in VASP (6 atoms): 199 s on 8 vCPUs (AMD EPYC).", "HSE06-D3(BJ) single point in VASP, 3 runs (6 atoms): 481 to 1,623 s each on 32 vCPUs (AMD EPYC).", "r²SCAN+rVV10 single points with spin in VASP (6 atoms): 541 s on 8 vCPUs (Intel Xeon).", "r²SCAN+rVV10 single points of the layers, together and alone, in VASP (6 atoms): 265 s on 8 vCPUs (AMD EPYC)."]}